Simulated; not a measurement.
{"formula": "Bi2Ga4O9", "space_group": "Pbam", "property": "dielectric response", "method": {"name": "r²SCAN perturbation theory, at 0 K", "program": "dft"}, "notes": ["The indices and the reflectance, at normal incidence, hold well below the gap and above the vibrations, and the polarisability is by Clausius and Mossotti's relation. A single permittivity is a mean over directions, and the single index and the reflectance follow from the mean electronic permittivity. The principal indices are listed lowest first, and the birefringence is their spread.", "Tensors have x along a and y in the plane of a and b, and a Born tensor is that of the atom at its site's listed position, with a row for each direction of the field. An element's sites are numbered in the structure's order.", "The listed frequencies are harmonic, at Γ and transverse, with each degenerate set given once, and a negative one is imaginary. Stability away from Γ wasn't calculated.", "The remaining notes are on the crystal's structure and ground state.", "With spin–orbit coupling a gap in r²SCAN is usually too narrow, so it needn't be nearer the real one than the gap without."], "caution": "Some of these results are doubtful; see the notes after them.", "values": {"static_permittivity": null, "electronic_permittivity": 4.3, "ionic_permittivity": null, "refractive_index": 2.07, "principal_refractive_indices": [2.044, 2.074, 2.103], "birefringence": 0.06, "reflectance_below_the_gap": 0.122, "electronic_polarisability_Å3_per_formula_unit": 24.4, "static_permittivity_tensor": null, "electronic_permittivity_tensor": [[4.3, 0, 0], [0, 4.42, 0], [0, 0, 4.18]], "born_charges_e": [{"site": "Bi", "mean": 3.96, "tensor": [[4.04, 0.92, 0], [1.1, 4.6, 0], [0, 0, 3.24]]}, {"site": "Ga1", "mean": 3.22, "tensor": [[3.15, -0.26, 0], [-0.06, 3.08, 0], [0, 0, 3.43]]}, {"site": "Ga2", "mean": 3.08, "tensor": [[2.95, 0.19, 0], [0.01, 3.05, 0], [0, 0, 3.24]]}, {"site": "O1", "mean": -2.23, "tensor": [[-2.34, -0.89, 0], [-0.75, -2.46, 0], [0, 0, -1.91]]}, {"site": "O2", "mean": -2.52, "tensor": [[-1.96, -0.2, 0], [0.42, -3.83, 0], [0, 0, -1.76]]}, {"site": "O3", "mean": -2.14, "tensor": [[-2.48, -0.4, 0], [-0.49, -1.65, 0], [0, 0, -2.28]]}, {"site": "O4", "mean": -2.25, "tensor": [[-2.27, 0.03, 0.42], [0.22, -2.01, 0.42], [0.63, 0.44, -2.46]]}], "infrared_active_frequencies_cm-1": [53, 73, 92, 107, 115, 117, 130, 140, 158, 168, 191, 203, 214, 236, 278, 291, 310, 311, 342, 362, 363, 382, 399, 417, 453, 494, 555, 561, 569, 618, 648, 670, 691, 693, 861, 865], "permittivity_that_each_adds": null, "other_optical_frequencies_cm-1": [-39, 65, 66, 90, 96, 101, 108, 122, 135, 135, 157, 174, 181, 182, 202, 209, 214, 216, 233, 238, 269, 292, 294, 297, 302, 323, 335, 347, 350, 357, 359, 369, 376, 418, 436, 442, 473, 474, 511, 539, 559, 563, 567, 583, 609, 623, 631, 699, 711, 777, 791], "highest_polar_longitudinal_frequency_cm-1": 877}, "structure": {"cell": {"a": 7.965, "b": 8.309, "c": 5.906}, "sites": [["Bi", "4g", 0.1748, 0.3297, 0], ["Ga", "4e", 0, 0, 0.2582], ["Ga", "4h", 0.1493, 0.6632, 0.5], ["O", "2d", 0, 0.5, 0.5], ["O", "4g", 0.1473, 0.0685, 0], ["O", "4h", 0.1321, 0.0927, 0.5], ["O", "8i", 0.1301, 0.7929, 0.2433]], "relaxed_in": "r²SCAN", "starting_structure": "a measured one from the Crystallography Open Database"}, "measured": ["The measured highest infrared-active phonon that isn't an LO mode is 851 cm⁻¹, by infrared absorption, on a powder (Rüscher et al., Diffusion Fundamentals, 2010).", "The measured refractive index is 2.113, for light polarised along a, for 580 nm light, by the prism method, on a single crystal (Ottinger et al., Acta Crystallographica Section A, 2010). In this crystal's measurements the axes have been renamed where needed, so that a, b and c should be those of about 7.93, 8.30 and 5.90 Å. The papers and the calculated cell may name them otherwise.", "The measured refractive index is 2.172, for light polarised along b, for 580 nm light, by the prism method, on a single crystal (Ottinger et al., Acta Crystallographica Section A, 2010). In this crystal's measurements the axes have been renamed where needed, so that a, b and c should be those of about 7.93, 8.30 and 5.90 Å. The papers and the calculated cell may name them otherwise.", "The measured refractive index is 2.089, for light polarised along c, for 580 nm light, by the prism method, on a single crystal (Ottinger et al., Acta Crystallographica Section A, 2010). In this crystal's measurements the axes have been renamed where needed, so that a, b and c should be those of about 7.93, 8.30 and 5.90 Å. The papers and the calculated cell may name them otherwise.", "A measured frequency includes anharmonicity, which a harmonic one leaves out, and a mode that the measurement doesn't see can lie higher.", "An index that is measured with visible or near-infrared light lies above its long-wavelength limit, and the more so the nearer the light is to the gap."], "ground_state": {"method": "r²SCAN", "program": "dft", "energy_above_hull_meV_per_atom": 0, "magnetic_order": "none"}, "notes_on_the_results": {"notes": ["The static permittivity is too unsure to count as a result. A vibration at Γ is imaginary, at 39i cm⁻¹, so in r²SCAN the crystal would distort, unless zero-point motion or heat holds it. The ions' response holds only at a minimum. Moving the atoms along the vibration at 39i cm⁻¹ would lower the space group to P2_12_12. As calculated, the static permittivity would be 13.8 along a, 19.2 along b and 31.1 along c, with a mean of 21.3.", "The lowest optical vibration's kinetic energy is 56% O and 35% Bi, and the highest one's 94% O.", "By site, the lowest vibration's kinetic energy is 51% O1 and 35% Bi.", "The structure's symmetry forbids piezoelectricity.", "The remaining notes are on the crystal's structure and ground state.", "The ground state's band edges weren't searched for again with spin–orbit coupling, so its gap with that may be too wide.", "Without spin–orbit coupling, a wide gap in r²SCAN of an oxide of Bi is typically within about 10% of the measured edge of absorption."], "on_the_method": {"known_error": "In our tests of r²SCAN on salts of Pb or Bi, without spin–orbit coupling, no electronic permittivity under 10 was compared with a measurement."}}, "run_times": {"this_property": ["r²SCAN DFPT Γ-point phonons, permittivity and Born charges with their ground state (30 atoms, 24 k-points, 96-point k-mesh for the field's response in a reduced basis): 7.4 min on 16 vCPUs (AMD EPYC)."]}}